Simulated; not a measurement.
{"formula": "MgMo2O5", "space_group": "Cmcm", "property": "electronic permittivity and Born charges", "method": {"name": "HSE06 perturbation theory, with the ions held, on the structure from r²SCAN+U (U = 2.7 eV on Mo), in its magnetic order and averaged over that order's domains", "program": "dft", "known_error": "In our tests of HSE06 on 15 magnetic insulators, beside four in which it gave no value or didn't finish, the electronic permittivity was typically 6% from the measured one, and no crystal's mean error was much over 10%, except in two compounds of Eu, whose values were 20 and 51% too high, but no tested crystal had a moment on a 4d or 5d metal."}, "notes": ["The indices and the reflectance, at normal incidence, hold well below the gap and above the vibrations, and the polarisability is by Clausius and Mossotti's relation. A single permittivity is a mean over directions, and the single index and the reflectance follow from the mean electronic permittivity. The principal indices are listed lowest first, and the birefringence is their spread.", "Tensors have x along a and y in the plane of a and b, and a Born tensor is that of the atom at its site's listed position, with a row for each direction of the field. An element's sites are numbered in the structure's order.", "The structure's stability wasn't tested in HSE06.", "The remaining notes are on the crystal's structure and ground state.", "The gap in r²SCAN+U may be too narrow, but a U on Mo or W can also open a gap in a crystal that is really a metal.", "r²SCAN+U can choose the wrong magnetic order, or give one to a crystal that really has none."], "caution": "The crystal's structure or ground state is in some doubt; see the notes after the results.", "structure": {"cell": {"a": 3.812, "b": 10.216, "c": 10.335}, "sites": [["Mg", "4c", 0, 0.1883, 0.25], ["Mo", "8f", 0, 0.1332, 0.5689], ["O", "4c", 0, 0.7693, 0.25], ["O", "8f", 0, 0.0448, 0.1152], ["O", "8f", 0, 0.3113, 0.0607]], "relaxed_in": "r²SCAN+U (U = 2.7 eV on Mo)", "starting_structure": "a calculated one from the Alexandria database"}, "values": {"electronic_permittivity": 4.76, "refractive_index": 2.18, "principal_refractive_indices": [2.025, 2.218, 2.295], "birefringence": 0.27, "reflectance_below_the_gap": 0.138, "electronic_polarisability_Å3_per_formula_unit": 13.4, "electronic_permittivity_tensor": [[5.27, 0, 0], [0, 4.92, 0], [0, 0, 4.1]], "born_charges_e": [{"site": "Mg", "mean": 2.35, "tensor": [[1.88, 0, 0], [0, 2.6, 0], [0, 0, 2.57]]}, {"site": "Mo", "mean": 4.68, "tensor": [[5.76, 0, 0], [0, 4.71, -0.09], [0, 0.47, 3.57]]}, {"site": "O1", "mean": -2.27, "tensor": [[-1.5, 0, 0], [0, -1.73, 0], [0, 0, -3.58]]}, {"site": "O2", "mean": -2.0, "tensor": [[-0.97, 0, 0], [0, -3.11, -0.22], [0, 0.04, -1.91]]}, {"site": "O3", "mean": -2.72, "tensor": [[-4.97, 0, 0], [0, -2.04, -0.6], [0, -0.32, -1.15]]}]}, "ground_state": {"method": "r²SCAN+U", "program": "dft", "energy_above_hull_meV_per_atom": 95, "magnetic_order": "antiferromagnetic"}, "notes_on_the_results": {"notes": ["The remaining notes are on the crystal's structure and ground state.", "A U works against bonds between atoms of Mo or W, and favours moments in their place. In this crystal, atoms of Mo or W have moments, and their polyhedra share edges or faces. Not all such neighbours really bond. But if these do, their moments, their couplings and the gap may be false, and a form with shorter bonds may be more stable. An oxide may also seem much more stable than it is: of 36 with such moments, the U lowered the energy above the hull in 28, and by over 100 meV per atom in 11."]}, "run_times": {"this_property": ["HSE06 single point (32 atoms, 12 k-points, spin-polarised): 6.6 min on 16 vCPUs (AMD EPYC).", "HSE06 DFPT permittivity and Born charges with their ground state (32 atoms, 12 k-points, spin-polarised): 54 min on 32 vCPUs (AMD EPYC).", "Together these used 31 vCPU-hours."]}}